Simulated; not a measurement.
{"formula": "CsNpSeF2", "space_group": "Cmcm", "property": "magnetic ground state among collinear orders", "method": {"name": "r²SCAN+rVV10", "program": "dft", "known_error": "On compounds of Ce, Yb and the actinides in our tests, it told rightly whether a magnet has a net moment or is an antiferromagnet in 29 of 41, and gave moments to 30 of 43 that have no magnetic order."}, "notes": ["The moments are spins alone, and a site's is that within a sphere whose radius is about 0.4 of its atom's shortest bond.", "The values with spin–orbit coupling rest on a further run, with no atom moved and the spins started along c. All the others leave it out. A small change in an actinide's spin doesn't show that the coupling matters little.", "The polarisation is averaged over about 0.1 eV.", "A partly filled 5f shell has several states in r²SCAN, and a calculation can end in one that is up to 0.1 eV per atom above the lowest, with another gap and another ranking of the magnetic orders.", "The moments on neptunium are the spins alone, without the orbital moment, which opposes the spin and is usually as large or larger. The real moments on neptunium, and their order, may be quite different, or they may vanish.", "r²SCAN+rVV10 can give a metal moments that are too large, or that the real one lacks, and can choose the wrong order."], "caution": "Some of these results are doubtful; see the notes after them.", "structure": {"cell": {"a": 4.203, "b": 14.764, "c": 8.291}, "sites": [["Cs", "4c", 0, 0.2641, 0.25], ["Np", "4a", 0, 0, 0], ["Se", "4c", 0, 0.5273, 0.25], ["F", "8f", 0, 0.1481, 0.5469]], "relaxed_in": "r²SCAN+rVV10", "starting_structure": "a calculated one from the Alexandria database"}, "values": {"magnetic_order": "ferromagnetic", "kind_of_order_is_decided_in_this_method": false, "net_moment_μB_per_formula_unit": 4.0, "magnetisation_T": 0.36, "site_moments_μB": {"Np": 3.25, "Se": -0.05}, "spin_polarisation_at_fermi_level_percent": 100, "whole_band_gap_of_the_insulating_spin_eV": 2.81, "with_spin_orbit": {"sizes_of_spin_moments_μB": {"Np": 3.11}, "net_spin_moment_μB_per_formula_unit": 3.87}, "without_it_on_the_same_k_points": {"sizes_of_spin_moments_μB": {"Np": 3.25}, "net_spin_moment_μB_per_formula_unit": 4.0}, "list_of_orders": [{"order": "parallel spins", "energy_meV_per_magnetic_atom": 0}, {"order": "spins opposed in none of the Np–Np pairs at 4.15 Å, none at 5.90 Å and all at 7.68 Å", "energy_meV_per_magnetic_atom": 0.0}, {"order": "spins opposed in half of the Np–Np pairs at 4.15 Å, half at 5.90 Å and none at 7.68 Å", "energy_meV_per_magnetic_atom": 30}, {"order": "spins opposed in half of the Np–Np pairs at 4.15 Å, half at 5.90 Å and all at 7.68 Å", "energy_meV_per_magnetic_atom": 30}, {"order": "spins opposed in all of the Np–Np pairs at 4.15 Å, all at 5.90 Å and none at 7.68 Å", "energy_meV_per_magnetic_atom": 96}]}, "ground_state": {"method": "r²SCAN+rVV10", "program": "dft", "energy_above_hull_meV_per_atom": 66}, "notes_on_the_results": {"notes": ["By their coarse meshes of k-points, the list's energies can be several meV off.", "The magnetic order is undecided, since the lowest states are too close to rank with confidence. One of them has opposed spins and no net moment, and the values are for another. The pairs that Se bridges at over 140° are Np–Se–Np at 5.90 Å (164°).", "This is the lowest state found from nine collinear starts. The list's distances and energies, per Np, are from rougher runs with fewer k-points, on the structure relaxed from parallel spins. With the full k-points, and relaxed only where that promised a gain, the best other state lies within 0.1 meV per Np of it. The list leaves out further states, from +44 up.", "It is a half-metal, with its gap in the minority spin. r²SCAN puts the filled 5f levels of neptunium too high and the empty ones too low, which can close a gap, and then makes its magnetic order and spin polarisation unreliable. Such salts are usually insulators, so the real crystal may well have a gap.", "Spin–orbit coupling takes the ground state's density of states at the Fermi level from 0.04 to 0.06 per eV per atom."]}}